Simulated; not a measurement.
{"formula": "EuTiO3", "space_group": "Pm-3m", "property": "relaxed structure and ground state", "method": {"name": "HSEsol", "program": "our DFT code", "in_general": "The crystal is relaxed with density functional theory in our DFT code, a plane-wave PAW code, using HSEsol, a hybrid of PBEsol with a quarter of exact exchange at short range, with spin. DFT starts from a learned potential's guess (PET-MAD or PET-OMat) where that lies near the starting structure, and from the starting structure too where the guess goes far. A few collinear magnetic orders are tried wherever a moment survives, and the relaxation keeps the starting symmetry unless such an order lowers it. All this is at 0 K, for perfectly ordered crystals, without zero-point energy, spin–orbit coupling, a Hubbard U or long-range dispersion forces. Here r²SCAN relaxes each crystal first and searches its magnetic orders. HSEsol then relaxes it again on a coarser k-mesh, and its energy is corrected to the usual mesh by the change that r²SCAN shows between the two. In HSE06, where we tested it, that leaves an error of about 2 meV per atom in an insulator, and up to 20 in a metal. Where both functionals give a crystal no moments and a gap of over 0.15 eV, and r²SCAN shows that the coarser mesh displaces its structure, that is corrected in the same way.", "caveats": ["With divalent europium a hybrid's gap can depend on the code. In HSE06, on the same structures of 18 such crystals, VASP's gap was 6 to about 75% narrower than that of our DFT code, with a median of 13%. The difference was mostly about 0.2 eV, so it matters most in narrow gaps. Our DFT code is probably nearer to HSE06's own result, since its all-electron and PAW gaps agreed within 3% in three such crystals, though no independent code has confirmed that.", "HSEsol keeps HSE06's screening length, which HSE06's authors chose partly by its agreement with 13 solids' measured band gaps, and this crystal may have been among them."]}, "notes": ["Eu's 4f electrons are in the valence. Functionals often place such levels poorly, and we haven't tested HSEsol on them."], "caution": "Some of these results are doubtful; see the notes after them.", "structure": {"cell": {"a": 3.862}, "sites": [["Eu", "1a", 0, 0, 0], ["Ti", "1b", 0.5, 0.5, 0.5], ["O", "3c", 0, 0.5, 0.5]], "relaxed_in": "HSEsol", "starting_structure": "a measured one from the Crystallography Open Database", "before_relaxation": {"space_group": "Pm-3m", "cell": {"a": 3.905}, "sites": [["Eu", "1a", 0, 0, 0], ["Ti", "1b", 0.5, 0.5, 0.5], ["O", "3c", 0, 0.5, 0.5]]}}, "values": {"volume_Å3_per_atom": 11.52, "density_g_per_cm3": 7.14, "formation_energy_eV_per_atom": -3.373, "band_gap_eV": 0.54, "least_direct_gap_eV": 0.54, "magnetic_order": "antiferromagnetic", "net_spin_moment_μB_per_formula_unit": 0.0, "largest_atomic_spin_moment_μB": 6.8}, "measured": ["Measured at an unlisted temperature: a = 3.905 Å (Brous et al., Acta Crystallographica 6, 67, 1953; COD 2310755). The relaxed volume is 3.3% smaller."], "notes_on_the_results": {"notes": ["Relaxed EuTiO₃: space group Pm-3m, 5 atoms in the primitive cell, 11.52 Å³ per atom, 7.14 g/cm³", "Neighbours: Eu has 12 O at 2.73 Å [EuO₁₂ cuboctahedron]. Ti has 6 O at 1.93 Å [TiO₆ octahedron]. O has 2 Ti at 1.93 Å (180° apart) and 4 Eu at 2.73 Å. The shortest Eu–Ti distance is 3.34 Å, Eu–Eu 3.86 Å and Ti–Ti 3.86 Å.", "Formation energy: −3.373 eV per atom, from distorted bcc Eu (space group Cmme, antiferromagnetic in the lowest state that our search found in HSEsol), ω-Ti (space group P6/mmm, ferrimagnetic in the lowest state that our search found in HSEsol, unlike the real metal; HSEsol puts this form 27 meV per atom lower than hcp Ti) and O₂ molecules.", "Magnetism: antiferromagnetic, with no net moment. Spins are opposed in all of the Eu–Eu pairs at 3.86 Å and in none at 5.46 Å. The spins form alternating (111) layers, 2.2 Å apart. The pairs that O bridges at over 140° are Eu–O–Eu at 5.46 Å (180°), all parallel. The moments within atomic spheres, whose radii are about 0.4 of each atom's shortest bond and so grow with it, are Eu ±6.80 μB. r²SCAN searched the magnetic orders from 16 collinear starts, and its best with opposed spins was then relaxed in HSEsol, as were parallel spins. In HSEsol it lies 1.1 meV per Eu below them. In r²SCAN itself, the best order with opposed spins lies 3.8 meV per Eu below parallel spins.", "HSEsol began from r²SCAN's result, and ran on a coarser k-mesh. r²SCAN makes this crystal a metal, unlike HSEsol, so it can't correct the energy for that mesh, which may leave it off by a few meV per atom.", "r²SCAN had relaxed the crystal to 11.86 Å³ per atom.", "Band gap (HSEsol): 0.54 eV, direct. That is in the zone of the magnetic cell, which is twice as large as the crystal's primitive cell and folds its bands. On this structure r²SCAN has no gap."]}, "run_times": {"this_calculation": ["Our DFT code, r²SCAN single point, 30 runs (spin-polarised): from 4 s (5 atoms, 256 k-points, light settings) to 23 s (20 atoms, 108 k-points, light settings) on 4 vCPUs, summing to 4.5 min.", "Our DFT code, r²SCAN relaxation (5 atoms, 686 k-points, spin-polarised, 5 steps): 9 s on 4 vCPUs (Intel Xeon).", "Our DFT code, r²SCAN+U single point, 9 runs (spin-polarised): from 3 s (5 atoms, 128 k-points) to 16 s (20 atoms, 64 k-points, light settings) on 4 vCPUs, summing to 73 s.", "Our DFT code, r²SCAN+U single point (20 atoms, 216 k-points, spin-polarised): 13 s on 16 vCPUs (AMD EPYC).", "Our DFT code, HSEsol single point, 5 runs (spin-polarised): from 28 s (10 atoms, 5×5×5 k-mesh) to 89 s (10 atoms, 128 k-points) on 16 vCPUs (AMD EPYC), summing to 4.3 min.", "Our DFT code, PBEsol+U single point, 3 runs (spin-polarised): from 3 s to 11 s (both of those: 10 atoms, 3×3×3 k-mesh) on 4 vCPUs (Intel Xeon), summing to 17 s.", "Our DFT code, HSEsol relaxation, 2 runs (spin-polarised, 4 steps): 1.8 min (5 atoms, 256 k-points) and 1.8 min (10 atoms, 128 k-points) on 16 vCPUs (AMD EPYC).", "Our DFT code, r²SCAN single point with band energies, 2 runs (10 atoms, 9×9×9 k-mesh, spin-polarised): 9 s (bands at 72 k-points) and 10 s (bands at 232 k-points) on 16 vCPUs (AMD EPYC).", "Our DFT code, r²SCAN single point with band energies (10 atoms, 9×9×9 k-mesh, bands at 12 k-points, spin-polarised): 19 s on 4 vCPUs (Intel Xeon).", "Our DFT code, HSEsol single point with band energies, 2 runs (10 atoms, 5×5×5 k-mesh, spin-polarised): 45 s (bands at 1 k-point) and 62 s (bands at 2 k-points) on 16 vCPUs (AMD EPYC).", "Together these used 3.2 vCPU-hours."]}}